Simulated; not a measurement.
{"formula": "BaSeO3", "space_group": "P2_1/m", "property": "Raman spectrum", "method": {"name": "harmonic modes at Γ, from force constants, Born charges and Raman tensors by perturbation theory in r²SCAN, with Placzek's formula for a powder's areas at 532 nm and 300 K, off resonance", "program": "The DFT code, with our own scripts for the modes, their symmetries and their areas", "known_error": "In our tests on 40 insulators, half of 110 measured Raman lines were met within 1.4%, and nine in ten within 7%; the line of largest area was the one that is measured strongest in 8 of 10 crystals (whose spectra we took from memory), and no efficiency was set against a measured one."}, "notes": ["Strongest means of largest area. Widths aren't calculated, and a narrow line may stand taller.", "Only a few kinds of bond are examined in naming a mode's motion, so it may also stretch others.", "The remaining notes are on the crystal's structure and ground state.", "The gap in r²SCAN is typically 20 to 30% too narrow, by our tests."], "values": {"lines_allowed_by_symmetry": 15, "strongest_line_cm-1": 803, "strongest_line_percent_of_area": 39, "strongest_line_efficiency_1e-9_per_cm_per_sr": 210, "total_efficiency_1e-9_per_cm_per_sr": 540, "lines": [{"frequency_cm-1": 70, "symmetry": "Bg", "area_percent_of_strongest": 4, "kinetic_energy_and_motion": "Ba 51%, Se 37%"}, {"frequency_cm-1": 70, "symmetry": "Ag", "area_percent_of_strongest": 2, "kinetic_energy_and_motion": "Ba 53%, Se 32%"}, {"frequency_cm-1": 91, "symmetry": "Ag", "area_percent_of_strongest": 4, "kinetic_energy_and_motion": "Ba 74%, Se 20%"}, {"frequency_cm-1": 100, "symmetry": "Bg", "area_percent_of_strongest": 5, "kinetic_energy_and_motion": "Ba 41%, O 30%, Se 29%"}, {"frequency_cm-1": 111, "symmetry": "Ag", "area_percent_of_strongest": 6, "kinetic_energy_and_motion": "Ba 45%, Se 37%, O 18%"}, {"frequency_cm-1": 132, "symmetry": "Ag", "area_percent_of_strongest": 5, "kinetic_energy_and_motion": "Se 49%, Ba 26%, O 25%; shifts SeO₃ groups"}, {"frequency_cm-1": 157, "symmetry": "Bg", "area_percent_of_strongest": "<1", "kinetic_energy_and_motion": "O 91%; turns SeO₃ groups"}, {"frequency_cm-1": 191, "symmetry": "Bg", "area_percent_of_strongest": 8, "kinetic_energy_and_motion": "O 95%; turns SeO₃ groups"}, {"frequency_cm-1": 192, "symmetry": "Ag", "area_percent_of_strongest": 13, "kinetic_energy_and_motion": "O 96%; turns SeO₃ groups"}, {"frequency_cm-1": 368, "symmetry": "Bg", "area_percent_of_strongest": 24, "kinetic_energy_and_motion": "O 91%; bends SeO₃ groups"}, {"frequency_cm-1": 379, "symmetry": "Ag", "area_percent_of_strongest": 17, "kinetic_energy_and_motion": "O 91%; bends SeO₃ groups"}, {"frequency_cm-1": 443, "symmetry": "Ag", "area_percent_of_strongest": 6, "kinetic_energy_and_motion": "O 79%, Se 21%; bends SeO₃ groups"}, {"frequency_cm-1": 731, "symmetry": "Bg", "area_percent_of_strongest": 8, "kinetic_energy_and_motion": "O 80%, Se 20%; stretches Se–O antisymmetrically"}, {"frequency_cm-1": 732, "symmetry": "Ag", "area_percent_of_strongest": 56, "kinetic_energy_and_motion": "O 82%, Se 18%; stretches Se–O antisymmetrically"}, {"frequency_cm-1": 803, "symmetry": "Ag", "area_percent_of_strongest": 100, "kinetic_energy_and_motion": "O 88%; stretches Se–O symmetrically"}], "optical_modes_by_where_symmetry_allows_them": {"Raman": "9Ag + 6Bg", "infrared": "5Au + 7Bu"}, "mean_electronic_permittivity": 3.19}, "structure": {"cell": {"a": 4.71, "b": 5.658, "c": 6.866, "beta": 107.11}, "sites": [["Ba", "2e", 0.1566, 0.25, 0.292], ["Se", "2e", 0.4322, 0.25, 0.838], ["O", "2e", 0.8069, 0.25, 0.8808], ["O", "4f", 0.3236, 0.017, 0.6768]], "relaxed_in": "r²SCAN", "starting_structure": "a calculated one from the Materials Project"}, "ground_state": {"method": "r²SCAN", "program": "dft", "energy_above_hull_meV_per_atom": 0, "magnetic_order": "none"}, "notes_on_the_results": {"notes": ["In the vibration at 803 cm⁻¹, with the largest move of an atom taken as 0.1 Å, the first-order changes of length include +0.07 to +0.11 Å for Se–O (1.70 Å long) and −0.04 to −0.01 Å for Ba–O (2.78 to 3.09 Å long, and changing most at 2.78).", "For the three strongest lines, the sites with at least 15% of the kinetic energy are: O2 (74%) in the Ag line at 803 cm⁻¹; O1 (70%) and Se (18%) in the Ag line at 732 cm⁻¹; O2 (53%) and O1 (39%) in the Bg line at 368 cm⁻¹. An element's sites are numbered in the structure's order.", "A separate calculation of its harmonic spectrum, by frozen waves, found no imaginary mode at its own wavevectors."]}, "run_times": {"this_property": ["r²SCAN DFPT Γ-point phonons, permittivity and Born charges with their ground state (10 atoms, 60 k-points, further k-points of its own for the field's response): 25 s on 16 vCPUs (Intel Xeon).", "r²SCAN DFPT Raman tensors and χ⁽²⁾ with their ground state (10 atoms, 36 k-points, 60-point k-mesh for the density and further k-points of its own for the field's response): 36 s on 16 vCPUs (AMD EPYC).", "Together these used 16 vCPU-minutes."]}}